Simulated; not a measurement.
{"material": "amorphous Ba₀.₇Nb₀.₃O₁.₄₅ on GaN", "family": "amorphous insulators on GaN and silicon carbide", "design": {"channel": "GaN", "host": "Ba", "guest": "Nb", "share": 0.3, "nitrogen": 0}, "what": "one periodic stack of amorphous Ba₀.₇Nb₀.₃O₁.₄₅ and GaN(0001), with two interfaces", "formula": "Ba28Ga120Nb12H18N120O67", "method": "Quenched from the melt with the learned potential PET-MAD, and partly relaxed in r²SCAN with the channel's inner planes held. The barriers use this stack's line-up, HSE06 edges for the channel, and dielectric-dependent PBE0 edges for the vibrating glass. The channel is two mirrored halves, whose backs are capped with hydrogen and face each other across a gap.", "check_against_measurements": {"summary": "Barriers for holes were compared with 18 photoemission values from three groups, mostly of simple oxides on GaN. A change of insulator within one group's values was 0.63 eV off, against 1.03 eV for predicting no change, but among the metal oxides alone it was hardly better than predicting no change. Barriers for electrons failed the same check (1.6 eV off, no better than no change), and oxynitrides, the interface's own dipole and the other properties are unchecked.", "properties": {"barrier for holes": {"bar": "missed, with an error in a change of 0.63 eV, where 0.5 was allowed and predicting no change gives 1.03", "least_change_taken_as_resolved": "0.65 eV"}}, "failed": {"barrier for electrons": "an error in a change of 1.63 eV, against a bar of 0.50 and 1.60 for predicting no change"}}, "known_limit": "Against 12 measured cases on GaN and SiC, ten of this method's conduction edges were within about 0.8 eV, as often high as low. MgO's was about 3 eV too low, and that of an oxide of Al and Ti 1.5 eV too high. So a change in the barrier for electrons between insulators was no better than predicting none.", "caveats": ["By our own rule, a cell is partly crystallised if its cations' strongest Bragg peak is over half a perfect crystal's. Glassy ones have 0.15 to 0.4 of it, and some lie between.", "The hybrid's gaps of these glasses can miss those of real films by about 2 eV either way. Silica's is 9.9 eV against a measured 8.9 (Afanas'ev and Stesmans, 2000), and MgO's barriers on GaN are 2.3 eV for holes and 0.1 for electrons, against a measured 1.2 and 2.8 (Supardan and colleagues, 2019)."], "quench_ps": 13.8, "partly_crystallised": false, "strongest_bragg_peak_of_the_cations": 0.228, "barriers_ev": {"electrons": 1.971, "holes": -0.049}, "r2scan_gap_at_one_k_point_ev": 1.522, "largest_force_left_ev_angstrom": 0.207, "structure_from_learned_potential": {"lattice_angstrom": [[9.567, 5.524, 0.0], [-9.567, 5.524, 0.0], [0.0, 0.0, 52.943]], "sites_fractional": [["Ga", 0.0096, 0.5127, 0.534], ["Ga", 0.1794, 0.8494, 0.5332], ["Ga", 0.9922, 0.9889, 0.5238], ["Ga", 0.1805, 0.3334, 0.5296], ["Ga", 0.3537, 0.6763, 0.5306], ["Ga", 0.3347, 0.1861, 0.5294], ["Ga", 0.4844, 0.4913, 0.5263], ["Ga", 0.6449, 0.8106, 0.5303], ["Ga", 0.5057, 0.0124, 0.5224], ["Ga", 0.6688, 0.337, 0.5324], ["Ga", 0.8272, 0.6663, 0.5334], ["Ga", 0.8331, 0.1553, 0.533], ["N", 0.1816, 0.6794, 0.5208], ["N", 0.3394, 0.0164, 0.5178], ["N", 0.1568, 0.1577, 0.5167], ["N", 0.3274, 0.5049, 0.5155], ["N", 0.5032, 0.8458, 0.5157], ["N", 0.5069, 0.3361, 0.5163], ["N", 0.6604, 0.6569, 0.5171], ["N", 0.8218, 0.984, 0.5186], ["N", 0.678, 0.1748, 0.5182], ["N", 0.8375, 0.504, 0.5199], ["N", 0.0018, 0.8269, 0.5187], ["N", 0.005, 0.3324, 0.5217], ["Ga", 0.1686, 0.668, 0.4827], ["Ga", 0.3316, 0.0012, 0.4804], ["Ga", 0.1665, 0.1667, 0.4797], ["Ga", 0.3324, 0.5009, 0.4795], ["Ga", 0.5, 0.8329, 0.4794], ["Ga", 0.5021, 0.3335, 0.4802], ["Ga", 0.6674, 0.6657, 0.4808], ["Ga", 0.83, 0.9984, 0.4808], ["Ga", 0.6708, 0.1708, 0.4807], ["Ga", 0.834, 0.5009, 0.4826], ["Ga", 0.9998, 0.8295, 0.4811], ["Ga", 0.0008, 0.3344, 0.4828], ["N", 0.0, 0.5, 0.4688], ["N", 0.1667, 0.8333, 0.4688], ["N", 0.0, 0.0, 0.4688], ["N", 0.1667, 0.3333, 0.4688], ["N", 0.3333, 0.6667, 0.4688], ["N", 0.3333, 0.1667, 0.4688], ["N", 0.5, 0.5, 0.4688], ["N", 0.6667, 0.8333, 0.4688], ["N", 0.5, 0.0, 0.4688], ["N", 0.6667, 0.3333, 0.4688], ["N", 0.8333, 0.6667, 0.4688], ["N", 0.8333, 0.1667, 0.4688], ["Ga", 0.0, 0.5, 0.4318], ["Ga", 0.1667, 0.8333, 0.4318], ["Ga", 0.0, 0.0, 0.4318], ["Ga", 0.1667, 0.3333, 0.4318], ["Ga", 0.3333, 0.6667, 0.4318], ["Ga", 0.3333, 0.1667, 0.4318], ["Ga", 0.5, 0.5, 0.4318], ["Ga", 0.6667, 0.8333, 0.4318], ["Ga", 0.5, 0.0, 0.4318], ["Ga", 0.6667, 0.3333, 0.4318], ["Ga", 0.8333, 0.6667, 0.4318], ["Ga", 0.8333, 0.1667, 0.4318], ["N", 0.1667, 0.6667, 0.4198], ["N", 0.3333, 1.0, 0.4198], ["N", 0.1667, 0.1667, 0.4198], ["N", 0.3333, 0.5, 0.4198], ["N", 0.5, 0.8333, 0.4198], ["N", 0.5, 0.3333, 0.4198], ["N", 0.6667, 0.6667, 0.4198], ["N", 0.8333, 1.0, 0.4198], ["N", 0.6667, 0.1667, 0.4198], ["N", 0.8333, 0.5, 0.4198], ["N", 0.0, 0.8333, 0.4198], ["N", 1.0, 0.3333, 0.4198], ["Ga", 0.1667, 0.6667, 0.3828], ["Ga", 0.3333, 1.0, 0.3828], ["Ga", 0.1667, 0.1667, 0.3828], ["Ga", 0.3333, 0.5, 0.3828], ["Ga", 0.5, 0.8333, 0.3828], ["Ga", 0.5, 0.3333, 0.3828], ["Ga", 0.6667, 0.6667, 0.3828], ["Ga", 0.8333, 1.0, 0.3828], ["Ga", 0.6667, 0.1667, 0.3828], ["Ga", 0.8333, 0.5, 0.3828], ["Ga", 0.0, 0.8333, 0.3828], ["Ga", 1.0, 0.3333, 0.3828], ["N", 0.0, 0.5, 0.3707], ["N", 0.1667, 0.8333, 0.3707], ["N", 0.0, 0.0, 0.3707], ["N", 0.1667, 0.3333, 0.3707], ["N", 0.3333, 0.6667, 0.3707], ["N", 0.3333, 0.1667, 0.3707], ["N", 0.5, 0.5, 0.3707], ["N", 0.6667, 0.8333, 0.3707], ["N", 0.5, 0.0, 0.3707], ["N", 0.6667, 0.3333, 0.3707], ["N", 0.8333, 0.6667, 0.3707], ["N", 0.8333, 0.1667, 0.3707], ["Ga", 0.0, 0.5, 0.3337], ["Ga", 0.1667, 0.8333, 0.3337], ["Ga", 0.0, 0.0, 0.3337], ["Ga", 0.1667, 0.3333, 0.3337], ["Ga", 0.3333, 0.6667, 0.3337], ["Ga", 0.3333, 0.1667, 0.3337], ["Ga", 0.5, 0.5, 0.3337], ["Ga", 0.6667, 0.8333, 0.3337], ["Ga", 0.5, 0.0, 0.3337], ["Ga", 0.6667, 0.3333, 0.3337], ["Ga", 0.8333, 0.6667, 0.3337], ["Ga", 0.8333, 0.1667, 0.3337], ["N", 0.1667, 0.6667, 0.3216], ["N", 0.3333, 1.0, 0.3216], ["N", 0.1667, 0.1667, 0.3216], ["N", 0.3333, 0.5, 0.3216], ["N", 0.5, 0.8333, 0.3216], ["N", 0.5, 0.3333, 0.3216], ["N", 0.6667, 0.6667, 0.3216], ["N", 0.8333, 1.0, 0.3216], ["N", 0.6667, 0.1667, 0.3216], ["N", 0.8333, 0.5, 0.3216], ["N", 0.0, 0.8333, 0.3216], ["N", 1.0, 0.3333, 0.3216], ["H", 0.3333, 1.0, 0.3024], ["H", 0.1667, 0.1667, 0.3024], ["H", 0.3333, 0.5, 0.3024], ["H", 0.5, 0.8333, 0.3024], ["H", 0.6667, 0.6667, 0.3024], ["H", 0.6667, 0.1667, 0.3024], ["H", 0.8333, 0.5, 0.3024], ["H", 0.0, 0.8333, 0.3024], ["H", 1.0, 0.3333, 0.3024], ["Ga", 0.0024, 0.4986, 0.9975], ["Ga", 0.1698, 0.8347, 0.0001], ["Ga", 0.9976, 0.9991, 0.0001], ["Ga", 0.1732, 0.336, 0.9979], ["Ga", 0.3352, 0.6709, 0.0082], ["Ga", 0.3286, 0.1627, 0.0024], ["Ga", 0.5078, 0.5163, 0.0029], ["Ga", 0.6705, 0.8395, 0.9986], ["Ga", 0.505, 0.006, 0.9997], ["Ga", 0.6566, 0.3366, 0.998], ["Ga", 0.8368, 0.6688, 0.9994], ["Ga", 0.8357, 0.1709, 0.9982], ["N", 0.1657, 0.6674, 0.0124], ["N", 0.3353, 0.9991, 0.0125], ["N", 0.1629, 0.1666, 0.0122], ["N", 0.3336, 0.5029, 0.0133], ["N", 0.5032, 0.8375, 0.0128], ["N", 0.4945, 0.3386, 0.0128], ["N", 0.6759, 0.6775, 0.0127], ["N", 0.8343, 0.0041, 0.0119], ["N", 0.6697, 0.176, 0.0113], ["N", 0.8326, 0.4982, 0.0104], ["N", 0.004, 0.8351, 0.0123], ["N", 0.006, 0.3348, 0.0108], ["Ga", 0.1636, 0.6663, 0.0498], ["Ga", 0.3337, 0.9993, 0.0492], ["Ga", 0.1653, 0.1666, 0.049], ["Ga", 0.3324, 0.4975, 0.0503], ["Ga", 0.5033, 0.8364, 0.0499], ["Ga", 0.5003, 0.3337, 0.0493], ["Ga", 0.6693, 0.6693, 0.0493], ["Ga", 0.8338, 0.0011, 0.0486], ["Ga", 0.6683, 0.1691, 0.0483], ["Ga", 0.8329, 0.4992, 0.0479], ["Ga", 0.0002, 0.8337, 0.0489], ["Ga", 0.0007, 0.3331, 0.0479], ["N", 0.0, 0.5, 0.0611], ["N", 0.1667, 0.8333, 0.0611], ["N", 0.0, 0.0, 0.0611], ["N", 0.1667, 0.3333, 0.0611], ["N", 0.3333, 0.6667, 0.0611], ["N", 0.3333, 0.1667, 0.0611], ["N", 0.5, 0.5, 0.0611], ["N", 0.6667, 0.8333, 0.0611], ["N", 0.5, 0.0, 0.0611], ["N", 0.6667, 0.3333, 0.0611], ["N", 0.8333, 0.6667, 0.0611], ["N", 0.8333, 0.1667, 0.0611], ["Ga", 0.0, 0.5, 0.0981], ["Ga", 0.1667, 0.8333, 0.0981], ["Ga", 0.0, 0.0, 0.0981], ["Ga", 0.1667, 0.3333, 0.0981], ["Ga", 0.3333, 0.6667, 0.0981], ["Ga", 0.3333, 0.1667, 0.0981], ["Ga", 0.5, 0.5, 0.0981], ["Ga", 0.6667, 0.8333, 0.0981], ["Ga", 0.5, 0.0, 0.0981], ["Ga", 0.6667, 0.3333, 0.0981], ["Ga", 0.8333, 0.6667, 0.0981], ["Ga", 0.8333, 0.1667, 0.0981], ["N", 0.1667, 0.6667, 0.1102], ["N", 0.3333, 1.0, 0.1102], ["N", 0.1667, 0.1667, 0.1102], ["N", 0.3333, 0.5, 0.1102], ["N", 0.5, 0.8333, 0.1102], ["N", 0.5, 0.3333, 0.1102], ["N", 0.6667, 0.6667, 0.1102], ["N", 0.8333, 1.0, 0.1102], ["N", 0.6667, 0.1667, 0.1102], ["N", 0.8333, 0.5, 0.1102], ["N", 0.0, 0.8333, 0.1102], ["N", 1.0, 0.3333, 0.1102], ["Ga", 0.1667, 0.6667, 0.1472], ["Ga", 0.3333, 1.0, 0.1472], ["Ga", 0.1667, 0.1667, 0.1472], ["Ga", 0.3333, 0.5, 0.1472], ["Ga", 0.5, 0.8333, 0.1472], ["Ga", 0.5, 0.3333, 0.1472], ["Ga", 0.6667, 0.6667, 0.1472], ["Ga", 0.8333, 1.0, 0.1472], ["Ga", 0.6667, 0.1667, 0.1472], ["Ga", 0.8333, 0.5, 0.1472], ["Ga", 0.0, 0.8333, 0.1472], ["Ga", 1.0, 0.3333, 0.1472], ["N", 0.0, 0.5, 0.1593], ["N", 0.1667, 0.8333, 0.1593], ["N", 0.0, 0.0, 0.1593], ["N", 0.1667, 0.3333, 0.1593], ["N", 0.3333, 0.6667, 0.1593], ["N", 0.3333, 0.1667, 0.1593], ["N", 0.5, 0.5, 0.1593], ["N", 0.6667, 0.8333, 0.1593], ["N", 0.5, 0.0, 0.1593], ["N", 0.6667, 0.3333, 0.1593], ["N", 0.8333, 0.6667, 0.1593], ["N", 0.8333, 0.1667, 0.1593], ["Ga", 0.0, 0.5, 0.1962], ["Ga", 0.1667, 0.8333, 0.1962], ["Ga", 0.0, 0.0, 0.1962], ["Ga", 0.1667, 0.3333, 0.1962], ["Ga", 0.3333, 0.6667, 0.1962], ["Ga", 0.3333, 0.1667, 0.1962], ["Ga", 0.5, 0.5, 0.1962], ["Ga", 0.6667, 0.8333, 0.1962], ["Ga", 0.5, 0.0, 0.1962], ["Ga", 0.6667, 0.3333, 0.1962], ["Ga", 0.8333, 0.6667, 0.1962], ["Ga", 0.8333, 0.1667, 0.1962], ["N", 0.1667, 0.6667, 0.2083], ["N", 0.3333, 1.0, 0.2083], ["N", 0.1667, 0.1667, 0.2083], ["N", 0.3333, 0.5, 0.2083], ["N", 0.5, 0.8333, 0.2083], ["N", 0.5, 0.3333, 0.2083], ["N", 0.6667, 0.6667, 0.2083], ["N", 0.8333, 1.0, 0.2083], ["N", 0.6667, 0.1667, 0.2083], ["N", 0.8333, 0.5, 0.2083], ["N", 0.0, 0.8333, 0.2083], ["N", 1.0, 0.3333, 0.2083], ["H", 0.3333, 1.0, 0.2276], ["H", 0.1667, 0.1667, 0.2276], ["H", 0.3333, 0.5, 0.2276], ["H", 0.5, 0.8333, 0.2276], ["H", 0.6667, 0.6667, 0.2276], ["H", 0.6667, 0.1667, 0.2276], ["H", 0.8333, 0.5, 0.2276], ["H", 0.0, 0.8333, 0.2276], ["H", 1.0, 0.3333, 0.2276], ["O", 0.236, 0.3489, 0.9645], ["O", 0.9962, 0.6269, 0.7566], ["Ba", 0.7628, 0.6892, 0.661], ["O", 0.8551, 0.6835, 0.965], ["Nb", 0.4123, 0.4452, 0.6483], ["O", 0.9336, 0.0283, 0.8231], ["Nb", 0.8688, 0.5443, 0.7302], ["O", 0.3379, 0.7322, 0.703], ["O", 0.6598, 0.2567, 0.6254], ["O", 0.6796, 0.1672, 0.9224], ["O", 0.928, 0.4401, 0.7116], ["Ba", 0.632, 0.6219, 0.8342], ["O", 0.5322, 0.3219, 0.8278], ["O", 0.2339, 0.9933, 0.8165], ["Ba", 0.2149, 0.2328, 0.8266], ["Nb", 0.33, 0.8997, 0.8238], ["O", 0.5612, 0.5989, 0.6277], ["Nb", 0.9109, 0.9456, 0.8542], ["O", 0.4988, 0.6958, 0.5546], ["Ba", 0.1216, 0.0876, 0.6373], ["O", 0.2404, 0.9332, 0.6293], ["O", 0.4423, 0.753, 0.8276], ["Ba", 0.7302, 0.8763, 0.5973], ["O", 0.9013, 0.8563, 0.6244], ["O", 0.1204, 0.2573, 0.7825], ["O", 0.8632, 0.1591, 0.6346], ["Ba", 0.4153, 0.0914, 0.5979], ["O", 0.4548, 0.0701, 0.7341], ["O", 0.993, 0.9753, 0.9649], ["Ba", 0.6267, 0.0173, 0.8793], ["O", 0.442, 0.9505, 0.7944], ["Ba", 0.6939, 0.9567, 0.7942], ["Ba", 0.8439, 0.9135, 0.7307], ["Ba", 0.0522, 0.1592, 0.9285], ["O", 0.3973, 0.4926, 0.8116], ["O", 0.9221, 0.7397, 0.9188], ["Ba", 0.4216, 0.274, 0.705], ["O", 0.85, 0.6785, 0.7123], ["Ba", 0.2568, 0.6539, 0.9385], ["Ba", 0.8344, 0.4398, 0.9355], ["O", 0.557, 0.7846, 0.7402], ["Ba", 0.676, 0.7166, 0.9296], ["O", 0.2805, 0.6065, 0.7782], ["O", 0.6965, 0.4044, 0.743], ["Ba", 0.1547, 0.4137, 0.6936], ["O", 0.7168, 0.7258, 0.7919], ["O", 0.7273, 0.2277, 0.8049], ["Nb", 0.489, 0.7046, 0.7087], ["Ba", 0.0208, 0.5162, 0.8596], ["Ba", 0.1342, 0.8552, 0.8837], ["O", 0.6039, 0.3526, 0.9644], ["O", 0.7554, 0.2901, 0.8614], ["Ba", 0.0262, 0.7567, 0.5949], ["O", 0.4241, 0.3551, 0.9227], ["O", 0.5623, 0.9626, 0.6216], ["O", 0.3579, 0.3167, 0.6202], ["Nb", 0.1525, 0.1722, 0.7555], ["O", 0.1678, 0.8217, 0.9643], ["O", 0.5113, 0.5461, 0.9679], ["Ba", 0.2993, 0.8204, 0.7485], ["O", 0.328, 0.1656, 0.9677], ["O", 0.3293, 0.3324, 0.5513], ["O", 0.3908, 0.9586, 0.8568], ["O", 0.8325, 0.161, 0.9637], ["Nb", 0.7031, 0.33, 0.8306], ["O", 0.4167, 0.5163, 0.7162], ["Ba", 0.4164, 0.0756, 0.9315], ["O", 0.8038, 0.7067, 0.5659], ["O", 0.0907, 0.1941, 0.7243], ["O", 0.548, 0.449, 0.6699], ["Nb", 0.6824, 0.1201, 0.6409], ["Ba", 0.9604, 0.3564, 0.7778], ["Nb", 0.0246, 0.8415, 0.9472], ["O", 0.1155, 0.6279, 0.9018], ["O", 0.5088, 0.8819, 0.9219], ["Ba", 0.3621, 0.8246, 0.6544], ["O", 0.6623, 0.858, 0.9649], ["Ba", 0.9742, 0.7784, 0.7979], ["O", 0.9381, 0.7939, 0.8497], ["Nb", 0.4214, 0.3572, 0.9562], ["O", 0.0701, 0.9803, 0.7601], ["O", 0.0533, 0.0738, 0.8749], ["Nb", 0.6767, 0.0182, 0.9421], ["Nb", 0.2976, 0.5911, 0.8126], ["O", 0.811, 0.1078, 0.566], ["O", 0.7244, 0.8624, 0.8639], ["O", 0.0142, 0.5405, 0.5677], ["Ba", 0.5058, 0.191, 0.7753], ["O", 0.0314, 0.5061, 0.964], ["O", 0.7942, 0.9872, 0.9201], ["Ba", 0.5009, 0.5482, 0.7657], ["O", 0.2618, 0.2864, 0.6699], ["O", 0.3472, 0.2689, 0.7541], ["Ba", 0.5422, 0.4825, 0.5861], ["O", 0.6045, 0.0747, 0.673], ["O", 0.2122, 0.9238, 0.5649], ["Ba", 0.695, 0.1585, 0.7188], ["O", 0.5219, 0.0094, 0.9661], ["O", 0.1511, 0.9841, 0.9244], ["O", 0.6302, 0.3121, 0.566], ["O", 0.6512, 0.8007, 0.6897], ["O", 0.3345, 0.5593, 0.6589], ["O", 0.1808, 0.7122, 0.8227], ["Ba", 0.8502, 0.3197, 0.5897], ["O", 0.8137, 0.1051, 0.7549], ["O", 0.1407, 0.4399, 0.8286], ["O", 0.8343, 0.5142, 0.8246]]}, "structure_after_r2scan": {"lattice_angstrom": [[9.567, 5.524, 0.0], [-9.567, 5.524, 0.0], [0.0, 0.0, 52.943]], "sites_fractional": [["Ga", 0.0056, 0.5048, 0.534], ["Ga", 0.1763, 0.8445, 0.5333], ["Ga", 0.9929, 0.9885, 0.5238], ["Ga", 0.1782, 0.33, 0.5298], ["Ga", 0.3481, 0.6691, 0.5298], ["Ga", 0.335, 0.1893, 0.5299], ["Ga", 0.4863, 0.5039, 0.5287], ["Ga", 0.6482, 0.8108, 0.5297], ["Ga", 0.5041, 0.0112, 0.5235], ["Ga", 0.6668, 0.3339, 0.5326], ["Ga", 0.8273, 0.664, 0.5331], ["Ga", 0.8308, 0.1517, 0.5325], ["N", 0.1774, 0.6744, 0.5206], ["N", 0.3379, 0.0158, 0.5185], ["N", 0.157, 0.1565, 0.5164], ["N", 0.3241, 0.4998, 0.5151], ["N", 0.5012, 0.8429, 0.5167], ["N", 0.5068, 0.3423, 0.5174], ["N", 0.665, 0.6595, 0.5164], ["N", 0.8229, 0.9836, 0.5179], ["N", 0.676, 0.1722, 0.5179], ["N", 0.8364, 0.5007, 0.5198], ["N", 0.0016, 0.826, 0.5186], ["N", 0.0028, 0.3281, 0.5213], ["Ga", 0.1678, 0.667, 0.4827], ["Ga", 0.3316, 0.0017, 0.481], ["Ga", 0.1666, 0.1668, 0.4798], ["Ga", 0.3326, 0.5, 0.4795], ["Ga", 0.5, 0.8331, 0.4799], ["Ga", 0.5024, 0.3353, 0.4812], ["Ga", 0.6674, 0.6653, 0.4807], ["Ga", 0.8304, 0.9983, 0.4807], ["Ga", 0.6702, 0.1704, 0.4808], ["Ga", 0.8337, 0.5003, 0.4827], ["Ga", 0.9995, 0.8293, 0.4812], ["Ga", 0.0009, 0.3337, 0.4829], ["N", 0.0, 0.5, 0.4688], ["N", 0.1667, 0.8333, 0.4688], ["N", 0.0, 0.0, 0.4688], ["N", 0.1667, 0.3333, 0.4688], ["N", 0.3333, 0.6667, 0.4688], ["N", 0.3333, 0.1667, 0.4688], ["N", 0.5, 0.5, 0.4688], ["N", 0.6667, 0.8333, 0.4688], ["N", 0.5, 0.0, 0.4688], ["N", 0.6667, 0.3333, 0.4688], ["N", 0.8333, 0.6667, 0.4688], ["N", 0.8333, 0.1667, 0.4688], ["Ga", 0.0, 0.5, 0.4318], ["Ga", 0.1667, 0.8333, 0.4318], ["Ga", 0.0, 0.0, 0.4318], ["Ga", 0.1667, 0.3333, 0.4318], ["Ga", 0.3333, 0.6667, 0.4318], ["Ga", 0.3333, 0.1667, 0.4318], ["Ga", 0.5, 0.5, 0.4318], ["Ga", 0.6667, 0.8333, 0.4318], ["Ga", 0.5, 0.0, 0.4318], ["Ga", 0.6667, 0.3333, 0.4318], ["Ga", 0.8333, 0.6667, 0.4318], ["Ga", 0.8333, 0.1667, 0.4318], ["N", 0.1667, 0.6667, 0.4198], ["N", 0.3333, 1.0, 0.4198], ["N", 0.1667, 0.1667, 0.4198], ["N", 0.3333, 0.5, 0.4198], ["N", 0.5, 0.8333, 0.4198], ["N", 0.5, 0.3333, 0.4198], ["N", 0.6667, 0.6667, 0.4198], ["N", 0.8333, 1.0, 0.4198], ["N", 0.6667, 0.1667, 0.4198], ["N", 0.8333, 0.5, 0.4198], ["N", 0.0, 0.8333, 0.4198], ["N", 1.0, 0.3333, 0.4198], ["Ga", 0.1667, 0.6667, 0.3828], ["Ga", 0.3333, 1.0, 0.3828], ["Ga", 0.1667, 0.1667, 0.3828], ["Ga", 0.3333, 0.5, 0.3828], ["Ga", 0.5, 0.8333, 0.3828], ["Ga", 0.5, 0.3333, 0.3828], ["Ga", 0.6667, 0.6667, 0.3828], ["Ga", 0.8333, 1.0, 0.3828], ["Ga", 0.6667, 0.1667, 0.3828], ["Ga", 0.8333, 0.5, 0.3828], ["Ga", 0.0, 0.8333, 0.3828], ["Ga", 1.0, 0.3333, 0.3828], ["N", 0.0, 0.5, 0.3707], ["N", 0.1667, 0.8333, 0.3707], ["N", 0.0, 0.0, 0.3707], ["N", 0.1667, 0.3333, 0.3707], ["N", 0.3333, 0.6667, 0.3707], ["N", 0.3333, 0.1667, 0.3707], ["N", 0.5, 0.5, 0.3707], ["N", 0.6667, 0.8333, 0.3707], ["N", 0.5, 0.0, 0.3707], ["N", 0.6667, 0.3333, 0.3707], ["N", 0.8333, 0.6667, 0.3707], ["N", 0.8333, 0.1667, 0.3707], ["Ga", 0.0, 0.5, 0.3337], ["Ga", 0.1667, 0.8333, 0.3337], ["Ga", 0.0, 0.0, 0.3337], ["Ga", 0.1667, 0.3333, 0.3337], ["Ga", 0.3333, 0.6667, 0.3337], ["Ga", 0.3333, 0.1667, 0.3337], ["Ga", 0.5, 0.5, 0.3337], ["Ga", 0.6667, 0.8333, 0.3337], ["Ga", 0.5, 0.0, 0.3337], ["Ga", 0.6667, 0.3333, 0.3337], ["Ga", 0.8333, 0.6667, 0.3337], ["Ga", 0.8333, 0.1667, 0.3337], ["N", 0.1667, 0.6667, 0.3216], ["N", 0.3333, 1.0, 0.3216], ["N", 0.1667, 0.1667, 0.3216], ["N", 0.3333, 0.5, 0.3216], ["N", 0.5, 0.8333, 0.3216], ["N", 0.5, 0.3333, 0.3216], ["N", 0.6667, 0.6667, 0.3216], ["N", 0.8333, 1.0, 0.3216], ["N", 0.6667, 0.1667, 0.3216], ["N", 0.8333, 0.5, 0.3216], ["N", 0.0, 0.8333, 0.3216], ["N", 1.0, 0.3333, 0.3216], ["H", 0.3333, 1.0, 0.3024], ["H", 0.1667, 0.1667, 0.3024], ["H", 0.3333, 0.5, 0.3024], ["H", 0.5, 0.8333, 0.3024], ["H", 0.6667, 0.6667, 0.3024], ["H", 0.6667, 0.1667, 0.3024], ["H", 0.8333, 0.5, 0.3024], ["H", 0.0, 0.8333, 0.3024], ["H", 1.0, 0.3333, 0.3024], ["Ga", 0.9993, 0.4952, 0.9975], ["Ga", 0.168, 0.832, 0.9997], ["Ga", 0.9959, 0.9963, 0.9997], ["Ga", 0.171, 0.3327, 0.9977], ["Ga", 0.3342, 0.6692, 0.0076], ["Ga", 0.3267, 0.1597, 0.0021], ["Ga", 0.5052, 0.5127, 0.0027], ["Ga", 0.6684, 0.8369, 0.9991], ["Ga", 0.5035, 0.0037, 0.9996], ["Ga", 0.6545, 0.3345, 0.9976], ["Ga", 0.8348, 0.6669, 0.9999], ["Ga", 0.8334, 0.1673, 0.9975], ["N", 0.164, 0.665, 0.0122], ["N", 0.3335, 0.9965, 0.0123], ["N", 0.1614, 0.1639, 0.0121], ["N", 0.3315, 0.5006, 0.013], ["N", 0.5017, 0.836, 0.0129], ["N", 0.4925, 0.3355, 0.0127], ["N", 0.6729, 0.6742, 0.0129], ["N", 0.8334, 0.002, 0.0119], ["N", 0.6686, 0.1741, 0.011], ["N", 0.8304, 0.4959, 0.0106], ["N", 0.0033, 0.8336, 0.0123], ["N", 0.0037, 0.3313, 0.0106], ["Ga", 0.1635, 0.6662, 0.0495], ["Ga", 0.3335, 0.999, 0.0491], ["Ga", 0.165, 0.1663, 0.0488], ["Ga", 0.3321, 0.4974, 0.05], ["Ga", 0.5028, 0.8361, 0.0498], ["Ga", 0.5, 0.3333, 0.0492], ["Ga", 0.6688, 0.6689, 0.0493], ["Ga", 0.8339, 0.0011, 0.0484], ["Ga", 0.6683, 0.169, 0.048], ["Ga", 0.8324, 0.4986, 0.0478], ["Ga", 0.0003, 0.8338, 0.0488], ["Ga", 0.0003, 0.3324, 0.0477], ["N", 0.0, 0.5, 0.0611], ["N", 0.1667, 0.8333, 0.0611], ["N", 0.0, 0.0, 0.0611], ["N", 0.1667, 0.3333, 0.0611], ["N", 0.3333, 0.6667, 0.0611], ["N", 0.3333, 0.1667, 0.0611], ["N", 0.5, 0.5, 0.0611], ["N", 0.6667, 0.8333, 0.0611], ["N", 0.5, 0.0, 0.0611], ["N", 0.6667, 0.3333, 0.0611], ["N", 0.8333, 0.6667, 0.0611], ["N", 0.8333, 0.1667, 0.0611], ["Ga", 0.0, 0.5, 0.0981], ["Ga", 0.1667, 0.8333, 0.0981], ["Ga", 0.0, 0.0, 0.0981], ["Ga", 0.1667, 0.3333, 0.0981], ["Ga", 0.3333, 0.6667, 0.0981], ["Ga", 0.3333, 0.1667, 0.0981], ["Ga", 0.5, 0.5, 0.0981], ["Ga", 0.6667, 0.8333, 0.0981], ["Ga", 0.5, 0.0, 0.0981], ["Ga", 0.6667, 0.3333, 0.0981], ["Ga", 0.8333, 0.6667, 0.0981], ["Ga", 0.8333, 0.1667, 0.0981], ["N", 0.1667, 0.6667, 0.1102], ["N", 0.3333, 1.0, 0.1102], ["N", 0.1667, 0.1667, 0.1102], ["N", 0.3333, 0.5, 0.1102], ["N", 0.5, 0.8333, 0.1102], ["N", 0.5, 0.3333, 0.1102], ["N", 0.6667, 0.6667, 0.1102], ["N", 0.8333, 1.0, 0.1102], ["N", 0.6667, 0.1667, 0.1102], ["N", 0.8333, 0.5, 0.1102], ["N", 0.0, 0.8333, 0.1102], ["N", 1.0, 0.3333, 0.1102], ["Ga", 0.1667, 0.6667, 0.1472], ["Ga", 0.3333, 1.0, 0.1472], ["Ga", 0.1667, 0.1667, 0.1472], ["Ga", 0.3333, 0.5, 0.1472], ["Ga", 0.5, 0.8333, 0.1472], ["Ga", 0.5, 0.3333, 0.1472], ["Ga", 0.6667, 0.6667, 0.1472], ["Ga", 0.8333, 1.0, 0.1472], ["Ga", 0.6667, 0.1667, 0.1472], ["Ga", 0.8333, 0.5, 0.1472], ["Ga", 0.0, 0.8333, 0.1472], ["Ga", 1.0, 0.3333, 0.1472], ["N", 0.0, 0.5, 0.1593], ["N", 0.1667, 0.8333, 0.1593], ["N", 0.0, 0.0, 0.1593], ["N", 0.1667, 0.3333, 0.1593], ["N", 0.3333, 0.6667, 0.1593], ["N", 0.3333, 0.1667, 0.1593], ["N", 0.5, 0.5, 0.1593], ["N", 0.6667, 0.8333, 0.1593], ["N", 0.5, 0.0, 0.1593], ["N", 0.6667, 0.3333, 0.1593], ["N", 0.8333, 0.6667, 0.1593], ["N", 0.8333, 0.1667, 0.1593], ["Ga", 0.0, 0.5, 0.1962], ["Ga", 0.1667, 0.8333, 0.1962], ["Ga", 0.0, 0.0, 0.1962], ["Ga", 0.1667, 0.3333, 0.1962], ["Ga", 0.3333, 0.6667, 0.1962], ["Ga", 0.3333, 0.1667, 0.1962], ["Ga", 0.5, 0.5, 0.1962], ["Ga", 0.6667, 0.8333, 0.1962], ["Ga", 0.5, 0.0, 0.1962], ["Ga", 0.6667, 0.3333, 0.1962], ["Ga", 0.8333, 0.6667, 0.1962], ["Ga", 0.8333, 0.1667, 0.1962], ["N", 0.1667, 0.6667, 0.2083], ["N", 0.3333, 1.0, 0.2083], ["N", 0.1667, 0.1667, 0.2083], ["N", 0.3333, 0.5, 0.2083], ["N", 0.5, 0.8333, 0.2083], ["N", 0.5, 0.3333, 0.2083], ["N", 0.6667, 0.6667, 0.2083], ["N", 0.8333, 1.0, 0.2083], ["N", 0.6667, 0.1667, 0.2083], ["N", 0.8333, 0.5, 0.2083], ["N", 0.0, 0.8333, 0.2083], ["N", 1.0, 0.3333, 0.2083], ["H", 0.3333, 1.0, 0.2276], ["H", 0.1667, 0.1667, 0.2276], ["H", 0.3333, 0.5, 0.2276], ["H", 0.5, 0.8333, 0.2276], ["H", 0.6667, 0.6667, 0.2276], ["H", 0.6667, 0.1667, 0.2276], ["H", 0.8333, 0.5, 0.2276], ["H", 0.0, 0.8333, 0.2276], ["H", 1.0, 0.3333, 0.2276], ["O", 0.2307, 0.3404, 0.9642], ["O", 0.9471, 0.5508, 0.7584], ["Ba", 0.7472, 0.6624, 0.6639], ["O", 0.8491, 0.6805, 0.9658], ["Nb", 0.4004, 0.4049, 0.6483], ["O", 0.9267, 0.9839, 0.8165], ["Nb", 0.8445, 0.4764, 0.729], ["O", 0.3095, 0.6776, 0.7027], ["O", 0.651, 0.2215, 0.6255], ["O", 0.6675, 0.1488, 0.9219], ["O", 0.9158, 0.3734, 0.7134], ["Ba", 0.6077, 0.5809, 0.8327], ["O", 0.4924, 0.2635, 0.8235], ["O", 0.1819, 0.9233, 0.8224], ["Ba", 0.2018, 0.1848, 0.8261], ["Nb", 0.2923, 0.8417, 0.8261], ["O", 0.5463, 0.5663, 0.6282], ["Nb", 0.8853, 0.918, 0.8487], ["O", 0.4957, 0.6686, 0.5523], ["Ba", 0.116, 0.0463, 0.6384], ["O", 0.2305, 0.8926, 0.6288], ["O", 0.3974, 0.7069, 0.828], ["Ba", 0.7319, 0.8534, 0.5985], ["O", 0.8928, 0.8199, 0.6255], ["O", 0.1302, 0.2139, 0.7793], ["O", 0.8429, 0.1074, 0.6332], ["Ba", 0.4067, 0.0599, 0.5987], ["O", 0.4442, 0.0032, 0.7329], ["O", 0.9912, 0.9705, 0.9647], ["Ba", 0.5969, 0.982, 0.8791], ["O", 0.3995, 0.9068, 0.7962], ["Ba", 0.647, 0.9021, 0.7979], ["Ba", 0.8011, 0.8274, 0.7414], ["Ba", 0.0374, 0.1451, 0.9279], ["O", 0.3645, 0.4506, 0.8138], ["O", 0.9113, 0.7209, 0.9197], ["Ba", 0.435, 0.2282, 0.7027], ["O", 0.8427, 0.6176, 0.7104], ["Ba", 0.2398, 0.6281, 0.9367], ["Ba", 0.8313, 0.428, 0.9338], ["O", 0.5027, 0.721, 0.7444], ["Ba", 0.6674, 0.7008, 0.9313], ["O", 0.2351, 0.5454, 0.7792], ["O", 0.6625, 0.3362, 0.7371], ["Ba", 0.1388, 0.3574, 0.6941], ["O", 0.6851, 0.6759, 0.7888], ["O", 0.708, 0.1905, 0.8039], ["Nb", 0.4609, 0.657, 0.7117], ["Ba", 0.9793, 0.4591, 0.8596], ["Ba", 0.0937, 0.8194, 0.8821], ["O", 0.6, 0.3481, 0.9642], ["O", 0.7094, 0.2393, 0.8603], ["Ba", 0.0205, 0.7282, 0.5959], ["O", 0.4201, 0.349, 0.9221], ["O", 0.5455, 0.925, 0.6199], ["O", 0.3523, 0.2788, 0.6198], ["Nb", 0.137, 0.1101, 0.7526], ["O", 0.1635, 0.8157, 0.964], ["O", 0.5045, 0.5361, 0.9679], ["Ba", 0.2653, 0.7686, 0.7489], ["O", 0.3244, 0.1574, 0.9673], ["O", 0.3195, 0.3263, 0.5523], ["O", 0.3535, 0.9028, 0.8592], ["O", 0.8266, 0.1504, 0.9631], ["Nb", 0.6669, 0.2834, 0.829], ["O", 0.3941, 0.4678, 0.7162], ["Ba", 0.4017, 0.0575, 0.9308], ["O", 0.8023, 0.6955, 0.5658], ["O", 0.0498, 0.1267, 0.7243], ["O", 0.5421, 0.419, 0.6696], ["Nb", 0.6657, 0.0776, 0.6399], ["Ba", 0.9431, 0.287, 0.7771], ["Nb", 0.0174, 0.8313, 0.9472], ["O", 0.0695, 0.5678, 0.9028], ["O", 0.4941, 0.8602, 0.9235], ["Ba", 0.3478, 0.7718, 0.6536], ["O", 0.6556, 0.8477, 0.9655], ["Ba", 0.947, 0.7198, 0.7988], ["O", 0.8876, 0.7507, 0.8501], ["Nb", 0.4162, 0.348, 0.9557], ["O", 0.063, 0.9206, 0.7598], ["O", 0.0247, 0.046, 0.8699], ["Nb", 0.6647, 0.0033, 0.942], ["Nb", 0.2544, 0.5383, 0.8136], ["O", 0.8029, 0.0922, 0.5649], ["O", 0.6965, 0.8613, 0.8523], ["O", 0.0078, 0.517, 0.5678], ["Ba", 0.4954, 0.1421, 0.7716], ["O", 0.0248, 0.497, 0.964], ["O", 0.7805, 0.9668, 0.92], ["Ba", 0.4413, 0.4765, 0.767], ["O", 0.259, 0.2423, 0.6698], ["O", 0.3295, 0.2051, 0.7476], ["Ba", 0.5345, 0.4556, 0.5872], ["O", 0.5852, 0.0267, 0.6717], ["O", 0.2046, 0.9012, 0.5657], ["Ba", 0.6833, 0.081, 0.7182], ["O", 0.5163, 0.0043, 0.966], ["O", 0.1361, 0.9684, 0.9229], ["O", 0.6268, 0.2947, 0.5658], ["O", 0.6336, 0.7641, 0.6958], ["O", 0.3083, 0.5063, 0.6572], ["O", 0.1388, 0.6525, 0.8237], ["Ba", 0.8443, 0.2959, 0.5906], ["O", 0.7798, 0.0336, 0.7583], ["O", 0.0988, 0.3807, 0.8284], ["O", 0.7901, 0.4729, 0.8265]]}, "definitions": "The barrier for holes is the channel's valence edge less the insulator's, and that for electrons is the insulator's conduction edge less the channel's. By our own rule, the glass's valence edge passes over one filled level for every 20 anions, which in oxides usually puts it 0.2 to 0.7 eV under the highest, and with nitrogen can put it further. Its conduction edge passes over up to as many empty levels that are spread over fewer than ten atoms.", "run_times": ["r²SCAN and HSE06 on the channel's crystal (4 atoms): 11 s on 16 vCPUs (Intel Xeon).", "melt, quench and vibrations of the glass with PET-MAD, 6 runs (98 atoms): 2,192 to 2,291 s each on 4 vCPUs (AMD EPYC).", "r²SCAN relaxation of the glass in the DFT code, 6 runs (98 atoms): 448 to 1,599 s each on 16 vCPUs (AMD EPYC, Intel Xeon).", "levels of the glass in the DFT code, once with HSE06 and twice with dielectric-dependent PBE0, 6 runs (98 atoms): 342 to 1,246 s each on 16 vCPUs (AMD EPYC, Intel Xeon).", "melt and quench of the insulator on the channel with PET-MAD, 10 runs (275 atoms): 850 to 1,820 s each on 16 vCPUs (AMD EPYC, Intel Xeon).", "r²SCAN relaxation of the stack in the DFT code, 10 runs (365 atoms): 582 to 1,491 s each on 16 vCPUs (Intel Xeon)."]}